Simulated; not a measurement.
{"formula": "GaAl3P4", "space_group": "P-43m", "property": "a dopant's or impurity's charge states, levels and formation energy", "of": {"defect": "Ni on Ga's site"}, "series": ["Guests on Ga's site in GaAl3P4 (P-43m)", "Ni on Ga's site in different crystals"], "results": {"r²SCAN": {"method": {"name": "r²SCAN supercell at one k-point, searched from several starting structures in PBEsol, corrected for its size, and set against HSE06's band edges, with the energies of the states that are stable or nearly so from a larger supercell of 96 atoms", "program": "VASP 6.6.1 for the supercells and the alignment of the band edges, and our DFT code for the host's permittivities, gap in HSE06 and competing phases, with our own scripts for the search, the relaxations and the size correction", "known_error": "As it's run here, against 45 measured levels of 3d metals on a site (19 in Si or Ge), this method was 0.21 eV off on average, or 17% of the gap (101% at worst), and mostly too high, where guessing mid-gap is 24% off. Any that it didn't find in the gap (8) count as at its edge. That missed our pass mark, since it often mistook the change from one guest to another. As it's run here, 30 levels of 3d metals were 0.19 eV from measured ones on average, or 22% of their mean depth, and mostly too high. Any that it didn't find in the gap (1) count as at its edge. The tests of the method as it's run here weren't blind: the calculation, and our rules for which values count, were refined after results on those cases had been seen, though nothing was fitted to them. With earlier builds and no larger supercell, a blind test passed our mark on 28 levels of Ti to Cu, nearly all in tetrahedral semiconductors, whose depths were 0.18 eV from measured ones on average (21% of the mean depth), though both in gaps of over 3.5 eV were 0.8 eV too high. Formation energies were checked only for 8 interstitial 3d metals in Si, and were 0.43 eV (16%) from measured ones on average, and mostly too low.", "formation_energies": "They are VASP's, all lowered by 0.04 eV, which is our DFT code's difference from it on single points at a charge of −1, each with its own elements. That is because VASP's PAW files here are lighter."}, "values": {"host_band_gap_in_HSE06_eV": 2.31, "stable_charges": [0, -1, -2], "transition_levels": [{"charges": "0/-1", "above_valence_band_eV": 1.07, "below_conduction_band_eV": 1.24}, {"charges": "-1/-2", "above_valence_band_eV": 2.02, "below_conduction_band_eV": 0.29}], "formation_energy_with_fermi_level_at_valence_band_top_eV": {"+1": 1.91, "0": 1.9, "-1": 2.97, "-2": 4.99, "-3": 7.87}, "formation_energy_with_fermi_level_in_mid_gap_eV": 1.82, "growth_for_these_energies": {"favours_the_defect": "most", "chemical_potentials_from_elements_at_0_K_eV": {"Ni": -0.66, "Ga": -0.74}, "in_equilibrium_with": ["solid NiP₂ from the Materials Project", "solid Ni₅P₄ from the Materials Project", "solid GaP from the Materials Project"]}, "unpaired_electrons": {"0": 3, "-1": 2, "-2": 1}, "capture_of_a_carrier": {"charge_before": 0, "captures": "electron", "zero_phonon_line_eV": 1.24, "relaxation_energy_eV": 0.2, "mean_phonon_energy_meV": 40, "huang_rhys_factor": 5.0, "classical_barrier_to_nonradiative_capture_eV": 1.36, "emission_peak_if_radiative_eV": 1.04, "emission_width_at_300_K_eV": 0.26}}, "bader_charges": {"method": "Bader's partition of r²SCAN's density in our DFT code, on VASP's structures and spins, in units of e. They are usually much smaller than formal charges.", "by_the_cell's_charge": {"0": {"guest": 0.48, "atom_that_it_replaces": 0.93, "nearest_neighbours": [{"element": "P", "count": 4, "mean_charge": -1.78, "in_the_perfect_crystal": -1.89}]}, "−1": {"guest": 0.47, "atom_that_it_replaces": 0.93, "nearest_neighbours": [{"element": "P", "count": 4, "mean_charge": -1.91, "in_the_perfect_crystal": -1.89}]}, "−2": {"guest": 0.28, "atom_that_it_replaces": 0.93, "nearest_neighbours": [{"element": "P", "count": 4, "mean_charge": -1.99, "in_the_perfect_crystal": -1.89}]}}}, "second_code": {"method": "Our DFT code repeated the stable states in r²SCAN as single points on VASP's structures and spins, with its own PAW files and its own energies of the elements. It then searched each for a lower electronic state, with the spin free and the atoms held. The structures, the band edges, any change in a larger supercell and any hydrogen-like estimate are taken from the first calculation, so those aren't checked.", "levels_above_valence_band": {"(0/−1)": {"VASP_eV": 1.07, "dft_eV": 1.06, "difference_as_percent_of_the_gap": -0.6}, "(−1/−2)": {"VASP_eV": 2.02, "dft_eV": 2.03, "difference_as_percent_of_the_gap": 0.5}}, "formation_energy_from_the_elements_in_mid_gap": {"VASP_eV": 1.94, "dft_eV": 1.91, "difference_as_percent": -1.9}, "search_by_charge": {"0": "It found no state more than 0.05 eV lower.", "−1": "It found no state more than 0.05 eV lower.", "−2": "It found no state more than 0.05 eV lower."}}}, "HSE06": {"method": {"name": "HSE06 supercell at one k-point, with the atoms relaxed from where r²SCAN left them after a search in PBEsol, and also from where the other hybrid did, and corrected for its size, with r²SCAN's changes of energy in a larger supercell of 96 atoms", "program": "Our DFT code, after the semilocal runs in VASP 6.6.1, with our own scripts for the search, the relaxations and the size correction", "known_error": "As it's run here, against 45 measured levels of 3d metals on a site (19 in Si or Ge), this method was 0.18 eV off on average, or 16% of the gap (101% at worst), where guessing mid-gap is 24% off. Any that it didn't find in the gap (7) count as at its edge. That missed our pass mark, since it often mistook the change from one guest to another. As it's run here, 30 levels of 3d metals were 0.18 eV from measured ones on average, or 21% of their mean depth. Any that it didn't find in the gap (5) count as at its edge. The tests of the method as it's run here weren't blind: the calculation, and our rules for which values count, were refined after results on those cases had been seen, though nothing was fitted to them."}, "values": {"host_band_gap_eV": 2.31, "stable_charges": [0, -1, -2], "transition_levels": [{"charges": "0/-1", "above_valence_band_eV": 0.67, "below_conduction_band_eV": 1.63}, {"charges": "-1/-2", "above_valence_band_eV": 2.01, "below_conduction_band_eV": 0.3}], "capture_of_a_carrier": {"charge_before": 0, "captures": "electron", "zero_phonon_line_eV": 1.63, "relaxation_energy_eV": 0.21, "mean_phonon_energy_meV": 41, "huang_rhys_factor": 5.2, "classical_barrier_to_nonradiative_capture_eV": 2.4, "emission_peak_if_radiative_eV": 1.42, "emission_width_at_300_K_eV": 0.27}}}, "DD-RSH-CAM": {"method": {"name": "DD-RSH-CAM supercell at one k-point, with the atoms relaxed from where r²SCAN left them after a search in PBEsol, and also from where the other hybrid did, and corrected for its size, with r²SCAN's changes of energy in a larger supercell of 96 atoms", "program": "Our DFT code, after the semilocal runs in VASP 6.6.1, with our own scripts for the search, the relaxations and the size correction", "known_error": "As it's run here, against 42 measured levels of 3d metals on a site (19 in Si or Ge), this method was 0.23 eV off on average, or 19% of the gap (89% at worst), where guessing mid-gap is 24% off. Any that it didn't find in the gap (7) count as at its edge. That missed our pass mark, since it often mistook the change from one guest to another. It gave no value for 3 more. As it's run here, 27 levels of 3d metals were 0.44 eV from measured ones on average, or 51% of their mean depth. We count that as a miss. Any that it didn't find in the gap (7) count as at its edge. It gave no value for 3 more, which may be the harder ones. The tests of the method as it's run here weren't blind: the calculation, and our rules for which values count, were refined after results on those cases had been seen, though nothing was fitted to them."}, "values": {"host_band_gap_eV": 2.46, "stable_charges": [0, -1], "transition_levels": [{"charges": "0/-1", "above_valence_band_eV": 0.36, "below_conduction_band_eV": 2.1}]}}}, "formation_energy_from_the_elements_in_mid_gap": {"about": "The guest comes from its element at 0 K, and any atom that it replaces returns to its own, so no compound limits their chemical potentials. The Fermi level is in the middle of HSE06's gap, and each method has its own lowest charge there. The elements have r²SCAN's structures and magnetic orders in each method, but for weak moments and moves worth under 0.05 eV, and any change that r²SCAN found in a larger supercell is added in each. Unless it's noted otherwise, the r²SCAN and rev-vdW-DF2 values are VASP's, shifted by our DFT code's difference from it on single points in r²SCAN. The HSE06 value comes from the same code and supercells as its levels, with no dispersion forces. The rev-vdW-DF2 value comes from single points in VASP on r²SCAN's structures and spins, at each charge within 0.5 eV of the lowest in r²SCAN. HSE06's and rev-vdW-DF2's formation energies haven't been checked against measurements. HSE06's value rests on elemental Ni, and a hybrid is poorly suited to a magnetic metal.", "r²SCAN": {"program": "VASP, shifted towards our DFT code", "charge": -1, "energy_eV": 1.91}, "HSE06": {"program": "our DFT code", "charge": -1, "energy_eV": 1.41, "by_charge_with_fermi_level_at_valence_band_top_eV": {"0": 1.89, "−1": 2.56, "−2": 4.58}}, "rev-vdW-DF2": {"program": "VASP, shifted towards our DFT code", "charge": -1, "energy_eV": 1.97}, "agreement": {"on_the_sign": "they agree", "spread_eV": 0.56, "spread_as_percent_of_the_mean_size": 32}}, "explaining_quantities": {"about": "These are for the first supercell, and the charges that came out stable, except those whose energy is only an estimate. Each functional relaxes from the last one's structure, and stops once it's predicted to gain under 8 meV more (16 in r²SCAN, after its first step), so distances may be a few hundredths of an Å off its own minimum, or still the last one's. One k-point can split bonds that should be equal, by as much as 6% for a soft centre in a narrow gap, and so a splitting of that size doesn't show a real distortion. A guest's move off its site may be false too. Orbitals are Kohn–Sham ones at the supercell's one k-point, which misses the band edges, and count from that functional's own valence-band top with no correction for the cell's charge, so they aren't transition levels. The nearest atoms needn't all be bonded.", "host_band_edges_on_r²SCAN's_structure_with_the_mean_potentials_aligned": {"r²SCAN": {"valence_band_top_eV": 0.0, "conduction_band_bottom_eV": 1.94}, "HSE06": {"valence_band_top_eV": -0.29, "conduction_band_bottom_eV": 2.02}}, "host_static_permittivity_in_r²SCAN_principal_values": [10.0, 10.0, 10.0], "r²SCAN": {"moments_and_shares": "within VASP's atomic spheres", "nearest_atoms_of_the_replaced_atom_Å": {"P": [2.37, 2.37, 2.37, 2.37]}, "by_charge": {"0": {"nearest_atoms_Å": {"P": [2.28, 2.28, 2.28, 2.28]}, "guest_off_its_site_Å": 0.01, "largest_move_of_a_host_atom_Å": 0.1, "the_cell's_moment_μB": 3, "moment_on_the_guest_μB": 1.34, "highest_filled_orbital": {"eV": -0.19, "percent_on_the_guest": 25}, "lowest_empty_orbital": {"eV": 0.65, "percent_on_the_guest": 65}}, "-1": {"nearest_atoms_Å": {"P": [2.27, 2.27, 2.3, 2.3]}, "guest_off_its_site_Å": 0.13, "largest_move_of_a_host_atom_Å": 0.15, "the_cell's_moment_μB": 2, "moment_on_the_guest_μB": 1.22, "highest_filled_orbital": {"eV": 0.44, "percent_on_the_guest": 60}, "lowest_empty_orbital": {"eV": 1.35, "percent_on_the_guest": 77}}, "-2": {"nearest_atoms_Å": {"P": [2.26, 2.26, 2.26, 2.26]}, "guest_off_its_site_Å": 0.02, "largest_move_of_a_host_atom_Å": 0.13, "the_cell's_moment_μB": 1, "moment_on_the_guest_μB": 0.74, "highest_filled_orbital": {"eV": 1.32, "percent_on_the_guest": 78}, "lowest_empty_orbital": {"eV": 1.95, "percent_on_the_guest": 82}}}}, "HSE06": {"moments_and_shares": "Hirshfeld's and Voronoi's, in our DFT code", "nearest_atoms_of_the_replaced_atom_Å": {"P": [2.37, 2.37, 2.37, 2.37]}, "by_charge": {"0": {"nearest_atoms_Å": {"P": [2.3, 2.3, 2.3, 2.3]}, "guest_off_its_site_Å": 0.01, "largest_move_of_a_host_atom_Å": 0.08, "the_cell's_moment_μB": 3, "moment_on_the_guest_μB": 1.59, "highest_filled_orbital": {"eV": -0.36, "percent_on_the_guest": 7}, "lowest_empty_orbital": {"eV": 1.25, "percent_on_the_guest": 45}}, "-1": {"nearest_atoms_Å": {"P": [2.31, 2.31, 2.34, 2.34]}, "guest_off_its_site_Å": 0.13, "largest_move_of_a_host_atom_Å": 0.11, "the_cell's_moment_μB": 2, "moment_on_the_guest_μB": 1.51, "highest_filled_orbital": {"eV": -0.03, "percent_on_the_guest": 20}, "lowest_empty_orbital": {"eV": 2.3, "percent_on_the_guest": 59}}, "-2": {"nearest_atoms_Å": {"P": [2.31, 2.32, 2.32, 2.33]}, "guest_off_its_site_Å": 0.04, "largest_move_of_a_host_atom_Å": 0.08, "the_cell's_moment_μB": 1, "moment_on_the_guest_μB": 0.92, "highest_filled_orbital": {"eV": 0.99, "percent_on_the_guest": 50}, "lowest_empty_orbital": {"eV": 2.88, "percent_on_the_guest": 2}}}}, "DD-RSH-CAM": {"moments_and_shares": "Hirshfeld's and Voronoi's, in our DFT code", "nearest_atoms_of_the_replaced_atom_Å": {"P": [2.38, 2.38, 2.38, 2.38]}, "by_charge": {"0": {"nearest_atoms_Å": {"P": [2.38, 2.38, 2.39, 2.48]}, "guest_off_its_site_Å": 0.04, "largest_move_of_a_host_atom_Å": 0.14, "the_cell's_moment_μB": 3, "moment_on_the_guest_μB": 1.94, "highest_filled_orbital": {"eV": -0.39, "percent_on_the_guest": 5}, "lowest_empty_orbital": {"eV": 0.45, "percent_on_the_guest": 11}}, "-1": {"nearest_atoms_Å": {"P": [2.39, 2.39, 2.41, 2.41]}, "guest_off_its_site_Å": 0.09, "largest_move_of_a_host_atom_Å": 0.07, "the_cell's_moment_μB": 2, "moment_on_the_guest_μB": 1.85, "highest_filled_orbital": {"eV": -0.23, "percent_on_the_guest": 6}, "lowest_empty_orbital": {"eV": 2.99, "percent_on_the_guest": 3}}}}}, "structure": {"host": {"relaxed_in": "r²SCAN", "relaxed_by": "our DFT code", "cell": {"a": 5.473}, "sites": [["Ga", "1a", 0, 0, 0], ["Al", "3c", 0, 0.5, 0.5], ["P", "4e", 0.2502, 0.2502, 0.2502]], "starting_structure": "an ordered model of a disordered alloy, made by putting other elements into a structure from the Materials Project or the Crystallography Open Database and relaxing it with the learned potential PET-OMat"}, "defect_in_r²SCAN": {"supercell_vectors_Å": [[-5.473, -5.473, 5.473], [-5.473, 5.473, 5.473], [-5.473, 0.0, -10.945]], "the_16_nearest_atoms_from_the_guest_by_charge_Å": {"0": [["P", 1.32, 1.32, 1.31], ["P", -1.31, 1.32, -1.32], ["P", 1.32, -1.31, -1.32], ["P", -1.32, -1.32, 1.32], ["Al", 0.01, -2.72, 2.71], ["Al", -2.72, -2.72, -0.01], ["Al", 0.0, 2.72, 2.72], ["Al", 0.0, -2.72, -2.72], ["Al", -2.72, 2.72, 0.0], ["Al", 2.72, -2.72, 0.0], ["Al", 2.73, 0.0, 2.72], ["Al", -2.72, 0.0, -2.72], ["Al", 0.01, 2.72, -2.72], ["Al", -2.72, 0.0, 2.72], ["Al", 2.72, 2.72, -0.01], ["Al", 2.72, 0.0, -2.73]], "-1": [["P", 1.37, -1.18, -1.37], ["P", -1.38, -1.17, 1.38], ["P", -1.3, 1.42, -1.27], ["P", 1.28, 1.42, 1.29], ["Al", 0.02, -2.57, -2.71], ["Al", -0.03, -2.57, 2.72], ["Al", 2.72, -2.58, -0.02], ["Al", -2.73, -2.57, 0.04], ["Al", -2.71, 0.15, -2.69], ["Al", 2.69, 0.15, 2.7], ["Al", 2.74, 0.11, -2.74], ["Al", -0.02, 2.82, -2.68], ["Al", -2.75, 0.11, 2.76], ["Al", 2.69, 2.82, 0.02], ["Al", 0.01, 2.82, 2.71], ["Al", -2.71, 2.82, 0.0]], "-2": [["P", -1.33, -1.26, 1.31], ["P", 1.3, -1.27, -1.34], ["P", 1.3, 1.28, 1.33], ["P", -1.33, 1.26, -1.33], ["Al", 2.67, 2.67, 0.03], ["Al", 2.68, -2.68, -0.06], ["Al", -0.04, 2.67, -2.7], ["Al", -2.7, 2.67, -0.04], ["Al", -0.07, -2.68, 2.69], ["Al", 0.01, 2.68, 2.7], ["Al", -2.71, -2.68, 0.04], ["Al", 0.03, -2.69, -2.71], ["Al", 2.69, 0.05, 2.72], ["Al", 2.71, -0.05, -2.73], ["Al", -2.73, 0.04, -2.73], ["Al", -2.74, -0.05, 2.71]]}}}, "notes": {"on all the methods": ["Charges from +3 to −3 were calculated, in a supercell of 48 atoms whose images lie 9.5 Å apart. There, at one mean-value k-point, away from Γ, VASP relaxed 51 defect structures with PBEsol, and then, with r²SCAN, the best at each charge that the defect held. A relaxation stops, often at its first step in the second functional, once it is predicted to gain under 4 meV more in the first or 8 meV in the second (16 after its first step), and that gain is counted. One that runs out of steps may have up to 50 meV left. The size correction (after Kumagai and Oba) uses a static permittivity of 10.0. Of the structures in PBEsol, 20 began from random distortions, at charges of +2, +1, 0, −1 and −2. Where PBEsol left other forms near the best there, the lowest few were relaxed in r²SCAN too. That stage found no clearly lower state that is counted.", "Only the nearest neighbours are listed, so longer bonds may be left out.", "Every value leaves out spin–orbit coupling, which in r²SCAN narrows the host's gap by 0.02 eV (1%).", "The host was relaxed with its symmetry kept. On a coarser k-mesh that both codes took, VASP's gap with the supercell's PAW files differs from our DFT code's in HSE06 by +0.003 eV (+0.1%), and in DD-RSH-CAM by +0.009 eV (+0.4%).", "DD-RSH-CAM's share of exact exchange comes from the electronic permittivity in r²SCAN, and wasn't made self-consistent. Fitted to the screening in the random-phase approximation on r²SCAN's bands, its inverse range is 1.24 Å⁻¹.", "The search can still miss a lower structure. In 91 settled defects of a random sample, twelve further random starting structures at each charge that they held lowered the least energy at some Fermi level by over 0.1 eV in 11, in r²SCAN's first supercell. The median of those falls was 0.4 eV (17% of the gap), and the largest 1.9 eV. Counting unstable charges too, 27 of 424 states fell by over 0.1 eV. This record's values include no such further random structures.", "To scale any error here, 0.1 eV is 4.3% of this crystal's gap in HSE06. The tests and other runs of ours that the methods' notes cite mostly used earlier builds of the programs."], "on r²SCAN": ["Aligned by the mean electrostatic potential, HSE06's valence-band top lies 0.29 eV below r²SCAN's, and its conduction-band bottom 0.08 eV above r²SCAN's, whose gap is 1.94 eV with the supercell's settings. Unless it is said below, a deep level stays put while those edges move, so its depth changes by that edge's shift.", "With r²SCAN, VASP also relaxed the states that are stable or nearly so in a larger supercell, of 96 atoms whose images lie 13.4 Å apart, and corrected them likewise. That changed their energies by −0.10 eV at 0, +0.01 eV at −1 and −0.09 eV at −2. One more state was run in that cell, but at a charge of +1, a carrier that was held in the first cell didn't stay localised there by our test, which can be too strict, so its energy is less sure. The results include those changes, while the structures and the relaxation that follows a capture are the first cell's. Any other charge takes the change of the nearest one that was repeated. Counting from the valence-band top, the first cell alone gave (0/−1) at 0.96 eV; (−1/−2) at 2.12 eV. A still larger cell might move (0/−1) and (−1/−2) by up to as much again, either way.", "No positive state was found to be stable in the gap (though the crossing (+1/0) lies only 0.01 eV inside the valence band).", "At a charge of −1, with two unpaired electrons and 79% of the atoms' spin on one Ni, it has 4 P at 2.27 to 2.30 Å, where Ga had 4 P at 2.37 Å. At a charge of −2, with one unpaired electron and 87% of the atoms' spin on one Ni, it has 4 P at 2.26 Å, where Ga had 4 P at 2.37 Å. At a charge of 0, with three unpaired electrons and 65% of the atoms' spin on one Ni, it has 4 P at 2.28 Å, where Ga had 4 P at 2.37 Å.", "These energies put the crystal 3 meV per atom above its competing phases of other formulas, which is within the functional's error, so it is taken as level with them, which narrows the chemical potentials' range or fixes them.", "At a charge of 0 the defect can capture an electron from the conduction-band bottom, which frees 1.24 eV. The atoms then move, by 1.5 amu^½ Å in mass-weighted distance, and give 0.20 eV to phonons, so the emission peaks at 1.04 eV. Of that relaxation, 0.05 eV is the correction for the cell's size, mostly for the ions' polarisation beyond it. The motion and its forces are only those within the cell. By the forces that set off that motion, the phonons' mean energy is 40 meV, and so the Huang–Rhys factor is 5.0. That makes the band 0.21 eV wide at half its height in the cold, and 0.26 eV at 300 K. The two states' parabolas cross 1.4 eV up, which is the classical barrier to capture without light. Any error in HSE06's gap passes into these energies. Stiff modes rule the phonons' mean energy, so the Huang–Rhys factor is a lower bound. This isn't the light of a transition within Ni's own d or f shells, which wasn't calculated. In our tests of an earlier version of this method in GaN, emission peaks were 0.15 to 0.9 eV too low, or 4 to 26% of its gap.", "Where Ni has a partly filled d or f shell, its levels are less sure, since r²SCAN misplaces such a shell. That near the conduction-band bottom, and at so high a charge, (−1/−2) may not lie in the gap at all, given the error of the correction for the cell's size.", "With the Fermi level at the valence-band top, the formation energy is 2.95 eV at a charge of +3. By these runs that charge is never stable, and in a larger cell the defect may not keep it.", "The size correction reaches 1.7 eV in the first supercell, so the energy at a charge of −3 is less sure.", "The chemical potentials rest on energies at 0 K in r²SCAN, by our DFT code, of the elements, the host and any competing phases, each relaxed within its symmetry and searched for lower magnetic states in small cells. Those phases were picked from lists of known and predicted crystals by earlier calculations and learned potentials' estimates, so one may have been missed. Unmeasured cells that seem to be only the host with a little of the guest weren't counted."], "on HSE06": ["Our DFT code then relaxed the perfect cell and nine of the defect's structures in HSE06, on the same lattice. The perfect cell's atoms hardly moved. The valence-band top and the gap of 2.31 eV are HSE06's by our DFT code for the crystal's own cell, whose atoms were relaxed likewise, but on a k-mesh and with its symmetry kept. That hardly changed the gap.", "At each structure's end our DFT code searched for a lower electronic state, with the net spin free. The atoms were held in that search, so it can miss a state that is lower only once they have moved. For the states that count it found none more than 0.03 eV lower.", "At a charge of 0 the defect was also relaxed from the structure and spin that it has in DD-RSH-CAM, which gave no clearly lower state that it holds tightly.", "With r²SCAN, VASP also relaxed the states that are stable or nearly so in a larger supercell, of 96 atoms whose images lie 13.4 Å apart, and corrected them likewise. That changed their energies by −0.10 eV at 0, +0.01 eV at −1 and −0.09 eV at −2. One more state was run in that cell, but at a charge of +1, a carrier that was held in the first cell didn't stay localised there by our test, which can be too strict, so its energy is less sure. HSE06 wasn't run in that cell, and its energies at those charges are given the same changes. A still larger cell might move a level by up to as much again, either way. Any other charge takes the change of the nearest one that was repeated.", "As the Fermi level rises through the gap, the defect's charge goes from 0 to −1, then −2. (0/−1) lies 0.67 eV above the valence-band top and 1.63 eV below the conduction-band bottom. (−1/−2) lies 2.01 eV above the valence-band top and 0.30 eV below the conduction-band bottom. No positive state was found to be stable in the gap (though the crossing (+1/0) lies only 0.32 eV inside the valence band).", "Counting from the valence-band top, the study from r²SCAN's energies, in the same gap, has (0/−1) at 1.07 eV; (−1/−2) at 2.02 eV.", "At a charge of −1, with two unpaired electrons and 75% of the atoms' spin on one Ni, it has 4 P at 2.31 to 2.34 Å, where Ga had 4 P at 2.37 Å. At a charge of 0, with three unpaired electrons and 53% of the atoms' spin on one Ni, it has 4 P at 2.30 Å, where Ga had 4 P at 2.37 Å. At a charge of −2, with one unpaired electron and 89% of the atoms' spin on one Ni, it has 4 P at 2.32 Å, where Ga had 4 P at 2.37 Å.", "The defect's own relaxation in HSE06 gained 0.01 eV at +3, 0.01 eV at +2, 0.02 eV at +1, 0.01 eV at 0, 0.05 eV at −1, 0.07 eV at −2 and 0.00 eV at −3.", "At a charge of 0 the defect can capture an electron from the conduction-band bottom, which frees 1.63 eV. The atoms then move, by 1.6 amu^½ Å in mass-weighted distance, and give 0.21 eV to phonons, so the emission peaks at 1.42 eV. Of that relaxation, 0.05 eV is the correction for the cell's size, mostly for the ions' polarisation beyond it. The motion and its forces are only those within the cell. By the forces that set off that motion, the phonons' mean energy is 41 meV, and so the Huang–Rhys factor is 5.2. That makes the band 0.22 eV wide at half its height in the cold, and 0.27 eV at 300 K. The two states' parabolas cross 2.4 eV up, which is the classical barrier to capture without light. Any error in HSE06's gap passes into these energies. Stiff modes rule the phonons' mean energy, so the Huang–Rhys factor is a lower bound. This isn't the light of a transition within Ni's own d or f shells, which wasn't calculated. This hybrid's light, as it's calculated here, wasn't checked against measurement.", "Where Ni has a partly filled d or f shell, its levels are less sure, since its starting structures and spins come from semilocal functionals, and a hybrid too can misplace such a shell. That near the conduction-band bottom, and at so high a charge, (−1/−2) may not lie in the gap at all, given the error of the correction for the cell's size."], "on DD-RSH-CAM": ["Our DFT code then relaxed the perfect cell and ten of the defect's structures in DD-RSH-CAM, on the same lattice. The perfect cell's atoms moved by up to 0.01 Å, which gained 0.01 eV, and the defect's structures were given the same moves beforehand. The valence-band top and the gap of 2.46 eV are DD-RSH-CAM's by our DFT code for the crystal's own cell, whose atoms were relaxed likewise, but on a k-mesh and with its symmetry kept. That widened the gap by 0.01 eV. DD-RSH-CAM's share of exact exchange falls from 100% at short range to 13% at long range, which is the inverse of the crystal's electronic permittivity, and is half way between at 0.4 Å.", "At each structure's end our DFT code searched for a lower electronic state, with the net spin free. The atoms were held in that search, so it can miss a state that is lower only once they have moved. At a charge of +3 it found a state 1.74 eV lower, with a net moment of 0.0 μB, which isn't counted, since a carrier is in a band or a wide orbital there, which gains too much by exchange with itself in so small a cell. At a charge of −3 that search didn't finish.", "At a charge of +1 the defect was also relaxed from the structure and spin that it has in HSE06, which gave no clearly lower state that it holds tightly. At a charge of 0 the defect was also relaxed from the structure and spin that it has in HSE06, which gave no clearly lower state that it holds tightly.", "With r²SCAN, VASP also relaxed the states that are stable or nearly so in a larger supercell, of 96 atoms whose images lie 13.4 Å apart, and corrected them likewise. That changed their energies by −0.10 eV at 0, +0.01 eV at −1 and −0.09 eV at −2. One more state was run in that cell, but at a charge of +1, a carrier that was held in the first cell didn't stay localised there by our test, which can be too strict, so its energy is less sure. DD-RSH-CAM wasn't run in that cell, and its energies at those charges are given the same changes. A still larger cell might move a level by up to as much again, either way. Any other charge takes the change of the nearest one that was repeated.", "As the Fermi level rises through the gap, the defect's charge goes from 0 to −1. (0/−1) lies 0.36 eV above the valence-band top and 2.10 eV below the conduction-band bottom. No positive state was found to be stable in the gap (though the crossing (+1/0) lies only 0.19 eV inside the valence band).", "Counting from the valence-band top, the study from r²SCAN's energies, in HSE06's gap of 2.3 eV, has (0/−1) at 1.07 eV; (−1/−2) at 2.02 eV. That puts (0/−1) 1.24 eV and (−1/−2) 0.29 eV below HSE06's conduction-band bottom.", "At a charge of −1, with two unpaired electrons and 93% of the atoms' spin on one Ni, it has 4 P at 2.40 Å, where Ga had 4 P at 2.38 Å. At a charge of 0, with three unpaired electrons and 65% of the atoms' spin on one Ni, it has 4 P at 2.38 to 2.48 Å, where Ga had 4 P at 2.38 Å.", "The defect's own relaxation in DD-RSH-CAM gained 0.14 eV at +3, 0.63 eV at +2, 0.50 eV at +1, 0.29 eV at 0, 0.23 eV at −1, 0.15 eV at −2 and 0.01 eV at −3.", "At a charge of 0 the defect can capture an electron from the conduction-band bottom, which frees 2.10 eV. Of that relaxation, 0.05 eV is the correction for the cell's size, mostly for the ions' polarisation beyond it. The motion and its forces are only those within the cell. By the forces that set off that motion, the phonons' mean energy is 43 meV, and so the Huang–Rhys factor is 4.1. That makes the band 0.20 eV wide at half its height in the cold, and 0.25 eV at 300 K. The two states' parabolas cross 5.3 eV up, which is the classical barrier to capture without light. Any error in DD-RSH-CAM's gap passes into these energies. Stiff modes rule the phonons' mean energy, so the Huang–Rhys factor is a lower bound. This isn't the light of a transition within Ni's own d or f shells, which wasn't calculated. This hybrid's light, as it's calculated here, wasn't checked against measurement.", "Where Ni has a partly filled d or f shell, its levels are less sure, since its starting structures and spins come from semilocal functionals, and a hybrid too can misplace such a shell.", "The search can miss holes that are trapped on separate anions, and the hybrid was given a further start for them only where its notes say so, on one choice of atoms. So a state with several holes may lie lower than any here, by some tenths of an eV or more, which would move or add levels on the valence band's side."]}, "run_times": ["HSE06 single point, with a search for lower states, in our DFT code, 2 runs (48 atoms): 78 to 353 s each on 8 vCPUs (AMD EPYC, Intel Xeon).", "HSE06 relaxation, with a search for lower states, in our DFT code, 11 runs (48 atoms): 37 to 994 s each on 8 vCPUs (AMD EPYC, Intel Xeon).", "HSE06 band edges of the host in our DFT code, 2 runs (8 atoms): 6 to 11 s each on 16 vCPUs (AMD EPYC, Intel Xeon).", "HSE06 relaxation of the host's own cell in our DFT code (8 atoms): 13 s on 8 vCPUs (AMD EPYC).", "DD-RSH-CAM single point, with a search for lower states, in our DFT code, 2 runs (48 atoms): 105 to 480 s each on 8 vCPUs (AMD EPYC).", "DD-RSH-CAM relaxation, with a search for lower states, in our DFT code, 12 runs (48 atoms): 64 to 3,931 s each on 8 vCPUs (AMD EPYC, Intel Xeon).", "DD-RSH-CAM band edges of the host in our DFT code, 2 runs (8 atoms): 10 to 30 s each on 16 vCPUs (AMD EPYC, Intel Xeon).", "DD-RSH-CAM relaxation of the host's own cell in our DFT code (8 atoms): 17 s on 8 vCPUs (AMD EPYC).", "HSE06 single point of a reference in our DFT code, 2 runs (1 to 4 atoms): 24 to 94 s each on 8 vCPUs (AMD EPYC).", "r²SCAN single point, with a search for lower states, in our DFT code, 4 runs (48 atoms): 27 to 149 s each on 8 vCPUs (AMD EPYC, Intel Xeon).", "r²SCAN single point of a reference in our DFT code, 2 runs (1 to 4 atoms): 4 to 5 s each on 8 vCPUs (AMD EPYC)."]}